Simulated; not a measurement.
{"formula": "BaAl2Te2Se2", "space_group": "Cccm", "property": "Seebeck coefficient against doping and temperature", "of": {"carriers": "electrons"}, "method": {"name": "Boltzmann equation at a constant relaxation time, on HSE06's bands with spin–orbit coupling, as our own script fitted them to its levels and r²SCAN's", "program": "The DFT code and BoltzTraP2 26.3.1", "known_error": "In our only tests with gaps over 1 eV in r²SCAN, on three oxides and TiCoSb, whose gaps reach 2.2 eV, it fell short of all 14 measured coefficients, typically by a third. Our checks add no k-points between the lines that a note describes, so a value can occasionally be off by several times what they show, above all where many bands cross near an edge, as in a supercell."}, "notes": ["Each mass is that of one parabolic band with as many electrons and the same conductivity or Seebeck coefficient.", "The values without an axis are for grains of all orientations side by side.", "While one sign of carrier conducts, the coefficient depends on how the relaxation time changes with energy, and not on its length. The second set of values has scattering in proportion to the density of states, which in doped crystals missed measurements by more, nearly always falling short, and sometimes had the wrong sign.", "Doping only moves the Fermi level in the static crystal's bands, which is crude at 10²¹ per cm³. Phonon drag and polarons are left out, and whether the crystal can be so doped or so heated isn't calculated.", "The remaining notes are on the crystal's structure and ground state.", "The gap in r²SCAN+rVV10 is typically 20 to 30% too narrow, by our tests."], "values": {"net_doping_per_cm3": [1e+18, 1e+19, 1e+20, 1e+21], "seebeck_coefficient_microvolt_per_K": {"300 K": [-383, -194, -60, -37], "600 K": [-481, -287, -129, -68], "900 K": [-559, -364, -193, -91]}, "seebeck_coefficient_with_scattering_by_density_of_states_microvolt_per_K": {"300 K": [-335, -151, -23, -13], "600 K": [-418, -224, -53, -1], "900 K": [-472, -276, -93, -1]}, "seebeck_coefficient_by_axis_microvolt_per_K": {"a": {"300 K": [-381, -192, -56, -33], "600 K": [-476, -282, -123, -72], "900 K": [-553, -358, -189, -101]}, "b": {"300 K": [-386, -197, -65, -43], "600 K": [-488, -294, -138, -72], "900 K": [-570, -374, -204, -93]}, "c": {"300 K": [-381, -192, -57, -28], "600 K": [-475, -281, -120, -50], "900 K": [-545, -350, -176, -72]}}, "conductivity_over_relaxation_time_1e18_per_ohm_m_s": {"300 K": [0.066, 0.65, 5.7, 30], "600 K": [0.06, 0.59, 5.2, 29], "900 K": [0.051, 0.5, 4.4, 28]}, "conductivity_over_relaxation_time_by_axis_1e18_per_ohm_m_s": {"a": {"300 K": [0.065, 0.64, 5.3, 25], "600 K": [0.057, 0.56, 4.7, 25], "900 K": [0.047, 0.47, 4.1, 25]}, "b": {"300 K": [0.083, 0.83, 7.7, 49], "600 K": [0.079, 0.78, 7.1, 47], "900 K": [0.069, 0.69, 6.3, 44]}, "c": {"300 K": [0.049, 0.48, 4.0, 17], "600 K": [0.043, 0.42, 3.6, 16], "900 K": [0.035, 0.34, 3.0, 15]}}, "fermi_level_above_the_conduction_band_bottom_eV": {"300 K": [-0.05, 0.02, 0.17, 0.42], "600 K": [-0.16, -0.03, 0.14, 0.41], "900 K": [-0.3, -0.12, 0.09, 0.39]}, "conductivity_mass_in_electron_masses": {"300 K": [0.43, 0.44, 0.5, 0.93], "600 K": [0.47, 0.48, 0.55, 0.96], "900 K": [0.56, 0.56, 0.63, 1.0]}, "seebeck_mass_in_electron_masses": {"300 K": [0.42, 0.42, 0.44, 1.3], "600 K": [0.45, 0.46, 0.54, 1.2], "900 K": [0.55, 0.56, 0.65, 1.1]}, "highest_power_factor_over_relaxation_time_1e10_W_per_m_K2_s": {"300 K": 4.8, "600 K": 14, "900 K": 24}, "doping_at_that_power_factor_per_cm3": {"300 K": 6e+20, "600 K": 7e+20, "900 K": 7e+20}, "seebeck_coefficient_at_that_power_factor_microvolt_per_K": {"300 K": -48, "600 K": -79, "900 K": -110}, "with_a_coefficient_of_at_least_100_microvolt_per_K": {"highest_power_factor_over_relaxation_time_1e10_W_per_m_K2_s": {"300 K": 2.7, "600 K": 11}, "doping_at_that_power_factor_per_cm3": {"300 K": 2e+19, "600 K": 3e+20}, "seebeck_coefficient_at_that_power_factor_microvolt_per_K": {"300 K": -134, "600 K": -100}}, "gap_of_these_bands_eV": 2.78}, "structure": {"cell": {"a": 6.497, "b": 11.754, "c": 11.789}, "sites": [["Ba", "4a", 0, 0, 0.25], ["Al", "8l", 0.0164, 0.2536, 0], ["Te", "8l", 0.2481, 0.9182, 0], ["Se", "8k", 0.25, 0.25, 0.1581]], "relaxed_in": "r²SCAN+rVV10", "starting_structure": "a calculated one, made by putting other elements into a structure from the Materials Project or the Crystallography Open Database and relaxing it with the learned potential PET-OMat"}, "ground_state": {"method": "r²SCAN+rVV10", "program": "dft", "energy_above_hull_meV_per_atom": 25, "magnetic_order": "none"}, "notes_on_the_results": {"notes": ["The bands are r²SCAN's, corrected by a fit to HSE06's own levels at 36 k-points. Near the edges the fit misses a point that is left out of it by about 3 meV, on average.", "The bands have a gap of 2.78 eV, against a gap of 2.41 eV in r²SCAN with spin–orbit coupling.", "Within 0.3 eV of their bottom, the conduction bands have minima at the zone-boundary point k = (0, 1, 0) (one valley) and at a point near k = (0.56, 0, 0) (2 valleys, 0.28 eV higher). Here k is in the reciprocal axes of the conventional cell. Valleys with a barrier of under 15 meV between them count as one. Where two bands cross, the interpolation can make the crossing look like a valley.", "The sums count the calculated bands' states within 1.2 eV of the band edges, with BoltzTraP2's limit on the Fermi function's argument (fd._FD_XMAX) set to 60. For the second set, our script finds the mean squared velocity at each energy in bins of 0.005 meV, on up to eight randomly shifted k-meshes.", "BoltzTraP2 interpolated the bands from 341 k-points that symmetry leaves distinct, and misses further points near the edges by about 1 meV. The crystal's lattice planes lie up to 11.8 Å apart, so each k-point near a band edge was put on a line of 12 across the zone, at right angles to those planes. As a check, the sums were repeated with lines of half as many, and with a Fourier series that is smoother from one line to the next, each time with other random shifts. That changes the given tables of Seebeck coefficients and conductivities by 4% or less, with a coefficient's size taken as at least 86 μV/K and at most 500.", "The highest power factor is sought among the dopings of 10¹⁷ to 10²¹ per cm³ that give the coefficient the carriers' own sign, and leave the Fermi level within 0.5 eV of the gap. At 300 and 600 K its coefficient is under 100 μV/K in size, so the carriers' own conduction of heat would leave a poor thermoelectric."]}, "run_times": {"this_property": ["r²SCAN single point, 2 runs (14 atoms): 10 s (24 k-points) and 18 s (108 k-points) on 4 vCPUs (AMD EPYC).", "r²SCAN single point with band energies (14 atoms, 24 k-points, bands at 51 k-points): 14 s on 16 vCPUs (AMD EPYC).", "r²SCAN single point with band energies, 2 runs (14 atoms, 24 k-points): 13 s (bands at 8 k-points) and 17 s (bands at 17 k-points) on 4 vCPUs (AMD EPYC).", "r²SCAN+SOC single point with band energies, 6 runs (14 atoms, 24 k-points): from 13 s (bands at 6 k-points) to 54 s (bands at 83 k-points) on 16 vCPUs (Intel Xeon), summing to 3.5 min.", "Gaussian-process model of a hybrid's correction to the bands, 3 runs: 1 to 2 s each on 4 vCPUs (Intel Xeon), summing to 5 s.", "HSE06+SOC single point with band energies, 3 runs (14 atoms, 12 k-points, light settings): from 82 s (bands at 12 k-points) to 98 s (bands at 9 k-points) on 32 vCPUs, summing to 4.5 min.", "r²SCAN+SOC single point with band energies, 2 runs (14 atoms, 24 k-points, bands at 82 k-points): 1.8 to 3.5 min each on 16 vCPUs (Intel Xeon).", "BoltzTraP2, band interpolation and Boltzmann transport, 3 runs (14 atoms, 11 bands): from 11 s to 17 s (both of those: 341 irreducible k-points) on 4 vCPUs (AMD EPYC), summing to 44 s.", "BoltzTraP2, band interpolation and search for valleys (14 atoms, 11 bands, 183 irreducible k-points): 3 s on 4 vCPUs (AMD EPYC).", "Together these used 5.0 vCPU-hours."]}}